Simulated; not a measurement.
{"material": "amorphous Si₀.₈Hf₀.₂O₁.₇₁N₀.₁₉ on 4H-SiC", "family": "amorphous insulators on GaN and silicon carbide", "design": {"channel": "4H-SiC", "host": "Si", "guest": "Hf", "share": 0.2, "nitrogen": 0.1}, "what": "one periodic stack of amorphous Si₀.₈Hf₀.₂O₁.₇₁N₀.₁₉ and 4H-SiC(0001), with two interfaces", "formula": "Hf7C120H24N8O70Si148", "method": "Quenched from the melt with the learned potential PET-MAD, and partly relaxed in r²SCAN with the channel's inner planes held. The barriers use this stack's line-up, HSE06 edges for the channel, and dielectric-dependent PBE0 edges for the vibrating glass. The channel is two mirrored halves, whose backs are capped with hydrogen and face each other across a gap.", "check_against_measurements": {"summary": "Barriers for holes were compared with 18 photoemission values from three groups, mostly of simple oxides on GaN. A change of insulator within one group's values was 0.63 eV off, against 1.03 eV for predicting no change, but among the metal oxides alone it was hardly better than predicting no change. Barriers for electrons failed the same check (1.6 eV off, no better than no change), and oxynitrides, the interface's own dipole and the other properties are unchecked.", "properties": {"barrier for holes": {"bar": "missed, with an error in a change of 0.63 eV, where 0.5 was allowed and predicting no change gives 1.03", "least_change_taken_as_resolved": "0.65 eV"}}, "failed": {"barrier for electrons": "an error in a change of 1.63 eV, against a bar of 0.50 and 1.60 for predicting no change"}}, "known_limit": "Against 12 measured cases on GaN and SiC, ten of this method's conduction edges were within about 0.8 eV, as often high as low. MgO's was about 3 eV too low, and that of an oxide of Al and Ti 1.5 eV too high. So a change in the barrier for electrons between insulators was no better than predicting none.", "caveats": ["By our own rule, a cell is partly crystallised if its cations' strongest Bragg peak is over half a perfect crystal's. Glassy ones have 0.15 to 0.4 of it, and some lie between.", "The hybrid's gaps of these glasses can miss those of real films by about 2 eV either way. Silica's is 9.9 eV against a measured 8.9 (Afanas'ev and Stesmans, 2000), and MgO's barriers on GaN are 2.3 eV for holes and 0.1 for electrons, against a measured 1.2 and 2.8 (Supardan and colleagues, 2019)."], "against_photoemission": "This very pair wasn't compared. In the check's SiO₂ on 4H-SiC, the insulator's conduction edge over the channel's valence edge is 0.13 eV above one group's measured value, and the barrier for holes is 0.88 eV above one group's measured value. Nitrogen moves the valence edge, and this design may miss by another amount.", "quench_ps": 13.8, "partly_crystallised": false, "strongest_bragg_peak_of_the_cations": 0.274, "barriers_ev": {"electrons": 1.969, "holes": 2.451}, "r2scan_gap_at_one_k_point_ev": 2.87, "largest_force_left_ev_angstrom": 0.046, "structure_from_learned_potential": {"lattice_angstrom": [[9.228, 5.328, 0.0], [-9.228, 5.328, 0.0], [0.0, 0.0, 44.851]], "sites_fractional": [["Si", 0.9996, 0.5038, 0.6124], ["Si", 0.1683, 0.836, 0.6114], ["Si", 0.0021, 0.0041, 0.6111], ["Si", 0.1651, 0.3342, 0.6101], ["Si", 0.3343, 0.6677, 0.6096], ["Si", 0.3315, 0.1702, 0.61], ["Si", 0.5004, 0.5009, 0.6108], ["Si", 0.6605, 0.8354, 0.611], ["Si", 0.4964, 0.0117, 0.6114], ["Si", 0.6718, 0.34, 0.6117], ["Si", 0.8299, 0.6686, 0.611], ["Si", 0.8329, 0.1671, 0.6124], ["C", 0.1677, 0.668, 0.5972], ["C", 0.3303, 0.0035, 0.5964], ["C", 0.1653, 0.1689, 0.5955], ["C", 0.3339, 0.5009, 0.5971], ["C", 0.4971, 0.8401, 0.5974], ["C", 0.5011, 0.335, 0.5972], ["C", 0.6636, 0.67, 0.5968], ["C", 0.8318, 0.9998, 0.5983], ["C", 0.6686, 0.1706, 0.5979], ["C", 0.8359, 0.5053, 0.5966], ["C", 0.9994, 0.8352, 0.5984], ["C", 0.9981, 0.3349, 0.598], ["Si", 0.1665, 0.6667, 0.555], ["Si", 0.3328, 0.0005, 0.5547], ["Si", 0.1663, 0.1668, 0.5543], ["Si", 0.3335, 0.4998, 0.5547], ["Si", 0.4993, 0.8349, 0.5549], ["Si", 0.5004, 0.3337, 0.555], ["Si", 0.6661, 0.6671, 0.5548], ["Si", 0.8331, 0.9999, 0.5553], ["Si", 0.6673, 0.1676, 0.5553], ["Si", 0.834, 0.5009, 0.555], ["Si", 0.9999, 0.8335, 0.5554], ["Si", 0.999, 0.3334, 0.5554], ["C", 0.1667, 0.5, 0.541], ["C", 0.3333, 0.8333, 0.541], ["C", 0.1667, 1.0, 0.541], ["C", 0.3333, 0.3333, 0.541], ["C", 0.5, 0.6667, 0.541], ["C", 0.5, 0.1667, 0.541], ["C", 0.6667, 0.5, 0.541], ["C", 0.8333, 0.8333, 0.541], ["C", 0.6667, 1.0, 0.541], ["C", 0.8333, 0.3333, 0.541], ["C", 0.0, 0.6667, 0.541], ["C", 0.0, 0.1667, 0.541], ["Si", 0.1667, 0.5, 0.4987], ["Si", 0.3333, 0.8333, 0.4987], ["Si", 0.1667, 1.0, 0.4987], ["Si", 0.3333, 0.3333, 0.4987], ["Si", 0.5, 0.6667, 0.4987], ["Si", 0.5, 0.1667, 0.4987], ["Si", 0.6667, 0.5, 0.4987], ["Si", 0.8333, 0.8333, 0.4987], ["Si", 0.6667, 1.0, 0.4987], ["Si", 0.8333, 0.3333, 0.4987], ["Si", 0.0, 0.6667, 0.4987], ["Si", 0.0, 0.1667, 0.4987], ["C", 0.1667, 0.6667, 0.4847], ["C", 0.3333, 0.0, 0.4847], ["C", 0.1667, 0.1667, 0.4847], ["C", 0.3333, 0.5, 0.4847], ["C", 0.5, 0.8333, 0.4847], ["C", 0.5, 0.3333, 0.4847], ["C", 0.6667, 0.6667, 0.4847], ["C", 0.8333, 0.0, 0.4847], ["C", 0.6667, 0.1667, 0.4847], ["C", 0.8333, 0.5, 0.4847], ["C", 0.0, 0.8333, 0.4847], ["C", 0.0, 0.3333, 0.4847], ["Si", 0.1667, 0.6667, 0.4426], ["Si", 0.3333, 0.0, 0.4426], ["Si", 0.1667, 0.1667, 0.4426], ["Si", 0.3333, 0.5, 0.4426], ["Si", 0.5, 0.8333, 0.4426], ["Si", 0.5, 0.3333, 0.4426], ["Si", 0.6667, 0.6667, 0.4426], ["Si", 0.8333, 0.0, 0.4426], ["Si", 0.6667, 0.1667, 0.4426], ["Si", 0.8333, 0.5, 0.4426], ["Si", 0.0, 0.8333, 0.4426], ["Si", 0.0, 0.3333, 0.4426], ["C", 1.0, 0.5, 0.4287], ["C", 0.1667, 0.8333, 0.4287], ["C", 0.0, 0.0, 0.4287], ["C", 0.1667, 0.3333, 0.4287], ["C", 0.3333, 0.6667, 0.4287], ["C", 0.3333, 0.1667, 0.4287], ["C", 0.5, 0.5, 0.4287], ["C", 0.6667, 0.8333, 0.4287], ["C", 0.5, 1.0, 0.4287], ["C", 0.6667, 0.3333, 0.4287], ["C", 0.8333, 0.6667, 0.4287], ["C", 0.8333, 0.1667, 0.4287], ["Si", 1.0, 0.5, 0.3865], ["Si", 0.1667, 0.8333, 0.3865], ["Si", 0.0, 0.0, 0.3865], ["Si", 0.1667, 0.3333, 0.3865], ["Si", 0.3333, 0.6667, 0.3865], ["Si", 0.3333, 0.1667, 0.3865], ["Si", 0.5, 0.5, 0.3865], ["Si", 0.6667, 0.8333, 0.3865], ["Si", 0.5, 1.0, 0.3865], ["Si", 0.6667, 0.3333, 0.3865], ["Si", 0.8333, 0.6667, 0.3865], ["Si", 0.8333, 0.1667, 0.3865], ["C", 0.1667, 0.6667, 0.3724], ["C", 0.3333, 0.0, 0.3724], ["C", 0.1667, 0.1667, 0.3724], ["C", 0.3333, 0.5, 0.3724], ["C", 0.5, 0.8333, 0.3724], ["C", 0.5, 0.3333, 0.3724], ["C", 0.6667, 0.6667, 0.3724], ["C", 0.8333, 0.0, 0.3724], ["C", 0.6667, 0.1667, 0.3724], ["C", 0.8333, 0.5, 0.3724], ["C", 0.0, 0.8333, 0.3724], ["C", 0.0, 0.3333, 0.3724], ["H", 0.1667, 0.6667, 0.3485], ["H", 0.3333, 0.0, 0.3485], ["H", 0.1667, 0.1667, 0.3485], ["H", 0.3333, 0.5, 0.3485], ["H", 0.5, 0.8333, 0.3485], ["H", 0.5, 0.3333, 0.3485], ["H", 0.6667, 0.6667, 0.3485], ["H", 0.8333, 0.0, 0.3485], ["H", 0.6667, 0.1667, 0.3485], ["H", 0.8333, 0.5, 0.3485], ["H", 0.0, 0.8333, 0.3485], ["H", 0.0, 0.3333, 0.3485], ["Si", 0.0073, 0.5025, 0.9988], ["Si", 0.1655, 0.8333, 0.0024], ["Si", 0.9887, 0.9939, 0.9981], ["Si", 0.1636, 0.327, 0.9989], ["Si", 0.3323, 0.6693, 0.0], ["Si", 0.3314, 0.166, 0.9998], ["Si", 0.5113, 0.5058, 0.9976], ["Si", 0.664, 0.8347, 0.0029], ["Si", 0.4943, 0.9971, 0.0], ["Si", 0.6649, 0.3303, 0.9999], ["Si", 0.8355, 0.6658, 0.0023], ["Si", 0.8336, 0.1697, 0.9998], ["C", 0.1663, 0.6667, 0.015], ["C", 0.3324, 0.0011, 0.0154], ["C", 0.1611, 0.1611, 0.0129], ["C", 0.3358, 0.4992, 0.0108], ["C", 0.4966, 0.8331, 0.0147], ["C", 0.4997, 0.3352, 0.0131], ["C", 0.6685, 0.6682, 0.015], ["C", 0.832, 0.0028, 0.0146], ["C", 0.664, 0.1637, 0.0134], ["C", 0.8356, 0.4966, 0.0134], ["C", 0.9991, 0.8349, 0.0143], ["C", 0.0017, 0.3346, 0.0136], ["Si", 0.1664, 0.6663, 0.0566], ["Si", 0.3335, 0.0005, 0.0567], ["Si", 0.1651, 0.1651, 0.0556], ["Si", 0.3341, 0.4995, 0.055], ["Si", 0.4988, 0.8334, 0.0565], ["Si", 0.4998, 0.334, 0.0557], ["Si", 0.6664, 0.6663, 0.0566], ["Si", 0.8339, 0.0012, 0.0564], ["Si", 0.666, 0.1659, 0.0559], ["Si", 0.8341, 0.499, 0.0559], ["Si", 0.0, 0.8345, 0.0564], ["Si", 0.0004, 0.3337, 0.0559], ["C", 0.1667, 0.5, 0.0701], ["C", 0.3333, 0.8333, 0.0701], ["C", 0.1667, 1.0, 0.0701], ["C", 0.3333, 0.3333, 0.0701], ["C", 0.5, 0.6667, 0.0701], ["C", 0.5, 0.1667, 0.0701], ["C", 0.6667, 0.5, 0.0701], ["C", 0.8333, 0.8333, 0.0701], ["C", 0.6667, 1.0, 0.0701], ["C", 0.8333, 0.3333, 0.0701], ["C", 0.0, 0.6667, 0.0701], ["C", 0.0, 0.1667, 0.0701], ["Si", 0.1667, 0.5, 0.1123], ["Si", 0.3333, 0.8333, 0.1123], ["Si", 0.1667, 1.0, 0.1123], ["Si", 0.3333, 0.3333, 0.1123], ["Si", 0.5, 0.6667, 0.1123], ["Si", 0.5, 0.1667, 0.1123], ["Si", 0.6667, 0.5, 0.1123], ["Si", 0.8333, 0.8333, 0.1123], ["Si", 0.6667, 1.0, 0.1123], ["Si", 0.8333, 0.3333, 0.1123], ["Si", 0.0, 0.6667, 0.1123], ["Si", 0.0, 0.1667, 0.1123], ["C", 0.1667, 0.6667, 0.1263], ["C", 0.3333, 0.0, 0.1263], ["C", 0.1667, 0.1667, 0.1263], ["C", 0.3333, 0.5, 0.1263], ["C", 0.5, 0.8333, 0.1263], ["C", 0.5, 0.3333, 0.1263], ["C", 0.6667, 0.6667, 0.1263], ["C", 0.8333, 0.0, 0.1263], ["C", 0.6667, 0.1667, 0.1263], ["C", 0.8333, 0.5, 0.1263], ["C", 0.0, 0.8333, 0.1263], ["C", 0.0, 0.3333, 0.1263], ["Si", 0.1667, 0.6667, 0.1684], ["Si", 0.3333, 0.0, 0.1684], ["Si", 0.1667, 0.1667, 0.1684], ["Si", 0.3333, 0.5, 0.1684], ["Si", 0.5, 0.8333, 0.1684], ["Si", 0.5, 0.3333, 0.1684], ["Si", 0.6667, 0.6667, 0.1684], ["Si", 0.8333, 0.0, 0.1684], ["Si", 0.6667, 0.1667, 0.1684], ["Si", 0.8333, 0.5, 0.1684], ["Si", 0.0, 0.8333, 0.1684], ["Si", 0.0, 0.3333, 0.1684], ["C", 1.0, 0.5, 0.1823], ["C", 0.1667, 0.8333, 0.1823], ["C", 0.0, 0.0, 0.1823], ["C", 0.1667, 0.3333, 0.1823], ["C", 0.3333, 0.6667, 0.1823], ["C", 0.3333, 0.1667, 0.1823], ["C", 0.5, 0.5, 0.1823], ["C", 0.6667, 0.8333, 0.1823], ["C", 0.5, 1.0, 0.1823], ["C", 0.6667, 0.3333, 0.1823], ["C", 0.8333, 0.6667, 0.1823], ["C", 0.8333, 0.1667, 0.1823], ["Si", 1.0, 0.5, 0.2246], ["Si", 0.1667, 0.8333, 0.2246], ["Si", 0.0, 0.0, 0.2246], ["Si", 0.1667, 0.3333, 0.2246], ["Si", 0.3333, 0.6667, 0.2246], ["Si", 0.3333, 0.1667, 0.2246], ["Si", 0.5, 0.5, 0.2246], ["Si", 0.6667, 0.8333, 0.2246], ["Si", 0.5, 1.0, 0.2246], ["Si", 0.6667, 0.3333, 0.2246], ["Si", 0.8333, 0.6667, 0.2246], ["Si", 0.8333, 0.1667, 0.2246], ["C", 0.1667, 0.6667, 0.2386], ["C", 0.3333, 0.0, 0.2386], ["C", 0.1667, 0.1667, 0.2386], ["C", 0.3333, 0.5, 0.2386], ["C", 0.5, 0.8333, 0.2386], ["C", 0.5, 0.3333, 0.2386], ["C", 0.6667, 0.6667, 0.2386], ["C", 0.8333, 0.0, 0.2386], ["C", 0.6667, 0.1667, 0.2386], ["C", 0.8333, 0.5, 0.2386], ["C", 0.0, 0.8333, 0.2386], ["C", 0.0, 0.3333, 0.2386], ["H", 0.1667, 0.6667, 0.2625], ["H", 0.3333, 0.0, 0.2625], ["H", 0.1667, 0.1667, 0.2625], ["H", 0.3333, 0.5, 0.2625], ["H", 0.5, 0.8333, 0.2625], ["H", 0.5, 0.3333, 0.2625], ["H", 0.6667, 0.6667, 0.2625], ["H", 0.8333, 0.0, 0.2625], ["H", 0.6667, 0.1667, 0.2625], ["H", 0.8333, 0.5, 0.2625], ["H", 0.0, 0.8333, 0.2625], ["H", 0.0, 0.3333, 0.2625], ["O", 0.0195, 0.0818, 0.8649], ["Si", 0.3403, 0.1817, 0.925], ["O", 0.2323, 0.4928, 0.9232], ["O", 0.5076, 0.8667, 0.7432], ["Si", 0.7119, 0.6063, 0.942], ["O", 0.6608, 0.3229, 0.964], ["O", 0.5558, 0.525, 0.9612], ["Si", 0.9692, 0.7414, 0.8416], ["O", 0.6319, 0.8315, 0.6476], ["O", 0.0266, 0.0304, 0.6476], ["O", 0.701, 0.4989, 0.6957], ["O", 0.5299, 0.0837, 0.8488], ["Hf", 0.4237, 0.0055, 0.7542], ["O", 0.1735, 0.6941, 0.9151], ["Si", 0.8309, 0.173, 0.9273], ["N", 0.4196, 0.8548, 0.687], ["O", 0.1829, 0.5111, 0.8048], ["Si", 0.084, 0.0548, 0.8341], ["O", 0.6961, 0.4504, 0.7832], ["N", 0.0094, 0.5142, 0.6505], ["O", 0.1883, 0.5759, 0.8633], ["O", 0.1456, 0.299, 0.963], ["Si", 0.6295, 0.3026, 0.8044], ["Si", 0.6849, 0.1098, 0.8388], ["O", 0.4278, 0.3961, 0.789], ["O", 0.5036, 0.2738, 0.9133], ["O", 0.8034, 0.148, 0.8648], ["Si", 0.1075, 0.4171, 0.7742], ["N", 0.6851, 0.3671, 0.649], ["O", 0.7733, 0.9661, 0.7672], ["O", 0.2881, 0.1821, 0.7468], ["Si", 0.7875, 0.8954, 0.9426], ["N", 0.9672, 0.0246, 0.8056], ["O", 0.5064, 0.4617, 0.7405], ["O", 0.9969, 0.6534, 0.7011], ["Si", 0.6603, 0.5065, 0.6616], ["O", 0.6534, 0.6839, 0.7774], ["O", 0.2946, 0.0112, 0.9165], ["O", 0.6657, 0.9606, 0.8238], ["O", 0.1785, 0.192, 0.6952], ["Hf", 0.3248, 0.9819, 0.8348], ["O", 0.228, 0.3973, 0.7549], ["N", 0.9933, 0.2482, 0.9088], ["O", 0.5381, 0.7065, 0.6996], ["O", 0.8017, 0.6573, 0.6472], ["O", 0.2892, 0.8405, 0.8646], ["Si", 0.3948, 0.351, 0.8273], ["Hf", 0.7014, 0.8456, 0.7274], ["O", 0.8179, 0.7454, 0.8371], ["Si", 0.9721, 0.2029, 0.8713], ["O", 0.4646, 0.9859, 0.9634], ["Si", 0.9763, 0.77, 0.7221], ["Si", 0.5972, 0.516, 0.772], ["O", 0.0569, 0.5171, 0.7582], ["O", 0.3233, 0.6826, 0.964], ["O", 0.5158, 0.5046, 0.648], ["O", 0.0408, 0.5147, 0.9622], ["Si", 0.3485, 0.3512, 0.755], ["O", 0.1815, 0.8352, 0.6475], ["Si", 0.147, 0.0921, 0.724], ["Hf", 0.167, 0.6779, 0.6737], ["N", 0.3636, 0.4685, 0.8429], ["Si", 0.6608, 0.3315, 0.9279], ["O", 0.1114, 0.9331, 0.7143], ["Si", 0.1883, 0.5976, 0.9409], ["Hf", 0.7558, 0.8502, 0.8094], ["O", 0.1697, 0.3186, 0.6465], ["Si", 0.9416, 0.0927, 0.7739], ["Si", 0.8115, 0.1495, 0.6849], ["O", 0.2493, 0.6067, 0.7079], ["O", 0.8405, 0.6657, 0.9665], ["O", 0.9728, 0.2553, 0.7788], ["O", 0.2571, 0.806, 0.7404], ["O", 0.9893, 0.6491, 0.815], ["O", 0.4192, 0.074, 0.7123], ["O", 0.3128, 0.1731, 0.6467], ["O", 0.2625, 0.1765, 0.8272], ["O", 0.247, 0.2509, 0.9131], ["Si", 0.1594, 0.695, 0.8789], ["O", 0.7375, 0.5021, 0.92], ["O", 0.7642, 0.0012, 0.9208], ["Si", 0.1548, 0.3203, 0.927], ["O", 0.6583, 0.8381, 0.967], ["O", 0.8407, 0.1833, 0.9636], ["O", 0.658, 0.1438, 0.6916], ["O", 0.1751, 0.8389, 0.9658], ["Si", 0.3631, 0.7622, 0.7211], ["Si", 0.2117, 0.474, 0.8402], ["N", 0.107, 0.9142, 0.8391], ["O", 0.0637, 0.3204, 0.8462], ["O", 0.9434, 0.97, 0.9617], ["O", 0.833, 0.1565, 0.6488], ["O", 0.7361, 0.2435, 0.916], ["O", 0.4865, 0.0432, 0.647], ["O", 0.8271, 0.77, 0.7183], ["O", 0.7983, 0.0081, 0.7005], ["O", 0.9847, 0.7471, 0.7573], ["O", 0.5396, 0.3347, 0.8305], ["Hf", 0.1093, 0.6986, 0.7795], ["O", 0.9994, 0.6751, 0.8721], ["Si", 0.4919, 0.7578, 0.6694], ["Si", 0.3146, 0.9781, 0.9513], ["Si", 0.1715, 0.1769, 0.6595], ["O", 0.7433, 0.2576, 0.8172], ["O", 0.7476, 0.751, 0.9236], ["O", 0.9168, 0.3054, 0.6993], ["O", 0.3016, 0.8951, 0.7933], ["Hf", 0.8467, 0.4351, 0.6829], ["N", 0.3266, 0.1415, 0.9624], ["Si", 0.4889, 0.0376, 0.6832], ["O", 0.3452, 0.6611, 0.6474], ["O", 0.5203, 0.1696, 0.7826], ["O", 0.0193, 0.0858, 0.7437]]}, "structure_after_r2scan": {"lattice_angstrom": [[9.228, 5.328, 0.0], [-9.228, 5.328, 0.0], [0.0, 0.0, 44.851]], "sites_fractional": [["Si", 0.9988, 0.5008, 0.6121], ["Si", 0.169, 0.8337, 0.6117], ["Si", 0.0027, 0.0023, 0.6111], ["Si", 0.1659, 0.3323, 0.6102], ["Si", 0.3354, 0.6661, 0.6096], ["Si", 0.3323, 0.1684, 0.6099], ["Si", 0.5012, 0.4994, 0.6106], ["Si", 0.6614, 0.8333, 0.6107], ["Si", 0.4975, 0.0091, 0.6114], ["Si", 0.6712, 0.3379, 0.6112], ["Si", 0.8303, 0.6672, 0.6109], ["Si", 0.8335, 0.1648, 0.6122], ["C", 0.1681, 0.6661, 0.5974], ["C", 0.3311, 0.0016, 0.5967], ["C", 0.166, 0.1674, 0.5955], ["C", 0.3342, 0.4993, 0.5972], ["C", 0.4978, 0.8384, 0.5973], ["C", 0.5008, 0.3334, 0.5969], ["C", 0.6644, 0.6687, 0.5966], ["C", 0.8325, 0.9982, 0.5982], ["C", 0.6691, 0.1686, 0.5978], ["C", 0.8359, 0.5038, 0.5963], ["C", 0.0004, 0.8337, 0.5985], ["C", 0.9988, 0.3328, 0.5979], ["Si", 0.1666, 0.6663, 0.5551], ["Si", 0.3328, 0.0001, 0.5548], ["Si", 0.1664, 0.1666, 0.5543], ["Si", 0.3335, 0.4994, 0.5548], ["Si", 0.4994, 0.8347, 0.5549], ["Si", 0.5002, 0.3333, 0.5549], ["Si", 0.6662, 0.6669, 0.5548], ["Si", 0.8332, 0.9995, 0.5553], ["Si", 0.6674, 0.1672, 0.5553], ["Si", 0.8341, 0.5007, 0.5549], ["Si", 0.0001, 0.8332, 0.5555], ["Si", 0.9993, 0.333, 0.5554], ["C", 0.1667, 0.5, 0.541], ["C", 0.3333, 0.8333, 0.541], ["C", 0.1667, 1.0, 0.541], ["C", 0.3333, 0.3333, 0.541], ["C", 0.5, 0.6667, 0.541], ["C", 0.5, 0.1667, 0.541], ["C", 0.6667, 0.5, 0.541], ["C", 0.8333, 0.8333, 0.541], ["C", 0.6667, 1.0, 0.541], ["C", 0.8333, 0.3333, 0.541], ["C", 0.0, 0.6667, 0.541], ["C", 0.0, 0.1667, 0.541], ["Si", 0.1667, 0.5, 0.4987], ["Si", 0.3333, 0.8333, 0.4987], ["Si", 0.1667, 1.0, 0.4987], ["Si", 0.3333, 0.3333, 0.4987], ["Si", 0.5, 0.6667, 0.4987], ["Si", 0.5, 0.1667, 0.4987], ["Si", 0.6667, 0.5, 0.4987], ["Si", 0.8333, 0.8333, 0.4987], ["Si", 0.6667, 1.0, 0.4987], ["Si", 0.8333, 0.3333, 0.4987], ["Si", 0.0, 0.6667, 0.4987], ["Si", 0.0, 0.1667, 0.4987], ["C", 0.1667, 0.6667, 0.4847], ["C", 0.3333, 0.0, 0.4847], ["C", 0.1667, 0.1667, 0.4847], ["C", 0.3333, 0.5, 0.4847], ["C", 0.5, 0.8333, 0.4847], ["C", 0.5, 0.3333, 0.4847], ["C", 0.6667, 0.6667, 0.4847], ["C", 0.8333, 0.0, 0.4847], ["C", 0.6667, 0.1667, 0.4847], ["C", 0.8333, 0.5, 0.4847], ["C", 0.0, 0.8333, 0.4847], ["C", 0.0, 0.3333, 0.4847], ["Si", 0.1667, 0.6667, 0.4426], ["Si", 0.3333, 0.0, 0.4426], ["Si", 0.1667, 0.1667, 0.4426], ["Si", 0.3333, 0.5, 0.4426], ["Si", 0.5, 0.8333, 0.4426], ["Si", 0.5, 0.3333, 0.4426], ["Si", 0.6667, 0.6667, 0.4426], ["Si", 0.8333, 0.0, 0.4426], ["Si", 0.6667, 0.1667, 0.4426], ["Si", 0.8333, 0.5, 0.4426], ["Si", 0.0, 0.8333, 0.4426], ["Si", 0.0, 0.3333, 0.4426], ["C", 1.0, 0.5, 0.4287], ["C", 0.1667, 0.8333, 0.4287], ["C", 0.0, 0.0, 0.4287], ["C", 0.1667, 0.3333, 0.4287], ["C", 0.3333, 0.6667, 0.4287], ["C", 0.3333, 0.1667, 0.4287], ["C", 0.5, 0.5, 0.4287], ["C", 0.6667, 0.8333, 0.4287], ["C", 0.5, 1.0, 0.4287], ["C", 0.6667, 0.3333, 0.4287], ["C", 0.8333, 0.6667, 0.4287], ["C", 0.8333, 0.1667, 0.4287], ["Si", 1.0, 0.5, 0.3865], ["Si", 0.1667, 0.8333, 0.3865], ["Si", 0.0, 0.0, 0.3865], ["Si", 0.1667, 0.3333, 0.3865], ["Si", 0.3333, 0.6667, 0.3865], ["Si", 0.3333, 0.1667, 0.3865], ["Si", 0.5, 0.5, 0.3865], ["Si", 0.6667, 0.8333, 0.3865], ["Si", 0.5, 1.0, 0.3865], ["Si", 0.6667, 0.3333, 0.3865], ["Si", 0.8333, 0.6667, 0.3865], ["Si", 0.8333, 0.1667, 0.3865], ["C", 0.1667, 0.6667, 0.3724], ["C", 0.3333, 0.0, 0.3724], ["C", 0.1667, 0.1667, 0.3724], ["C", 0.3333, 0.5, 0.3724], ["C", 0.5, 0.8333, 0.3724], ["C", 0.5, 0.3333, 0.3724], ["C", 0.6667, 0.6667, 0.3724], ["C", 0.8333, 0.0, 0.3724], ["C", 0.6667, 0.1667, 0.3724], ["C", 0.8333, 0.5, 0.3724], ["C", 0.0, 0.8333, 0.3724], ["C", 0.0, 0.3333, 0.3724], ["H", 0.1667, 0.6667, 0.3485], ["H", 0.3333, 0.0, 0.3485], ["H", 0.1667, 0.1667, 0.3485], ["H", 0.3333, 0.5, 0.3485], ["H", 0.5, 0.8333, 0.3485], ["H", 0.5, 0.3333, 0.3485], ["H", 0.6667, 0.6667, 0.3485], ["H", 0.8333, 0.0, 0.3485], ["H", 0.6667, 0.1667, 0.3485], ["H", 0.8333, 0.5, 0.3485], ["H", 0.0, 0.8333, 0.3485], ["H", 0.0, 0.3333, 0.3485], ["Si", 0.0079, 0.5015, 0.9988], ["Si", 0.1654, 0.8321, 0.0022], ["Si", 0.9887, 0.9931, 0.9981], ["Si", 0.1642, 0.326, 0.999], ["Si", 0.333, 0.6685, 0.0001], ["Si", 0.3317, 0.165, 0.9997], ["Si", 0.5111, 0.5052, 0.9976], ["Si", 0.6644, 0.8341, 0.0028], ["Si", 0.4952, 0.9964, 0.0001], ["Si", 0.6657, 0.3301, 0.9997], ["Si", 0.8354, 0.665, 0.0021], ["Si", 0.8341, 0.1691, 0.9999], ["C", 0.1668, 0.6663, 0.0149], ["C", 0.3325, 0.0001, 0.0152], ["C", 0.1618, 0.1603, 0.0129], ["C", 0.3358, 0.4984, 0.0108], ["C", 0.4972, 0.8323, 0.0147], ["C", 0.5003, 0.3344, 0.0129], ["C", 0.6688, 0.6678, 0.0149], ["C", 0.832, 0.0022, 0.0146], ["C", 0.6647, 0.1637, 0.0132], ["C", 0.836, 0.4962, 0.0132], ["C", 0.9993, 0.8338, 0.0141], ["C", 0.0022, 0.3337, 0.0135], ["Si", 0.1664, 0.6662, 0.0565], ["Si", 0.3334, 0.0002, 0.0565], ["Si", 0.165, 0.1647, 0.0555], ["Si", 0.3341, 0.4994, 0.055], ["Si", 0.4989, 0.8333, 0.0565], ["Si", 0.4999, 0.3338, 0.0555], ["Si", 0.6665, 0.6662, 0.0565], ["Si", 0.8338, 0.0011, 0.0563], ["Si", 0.666, 0.1657, 0.0558], ["Si", 0.8342, 0.4988, 0.0558], ["Si", 0.0, 0.8343, 0.0562], ["Si", 0.0004, 0.3335, 0.0558], ["C", 0.1667, 0.5, 0.0701], ["C", 0.3333, 0.8333, 0.0701], ["C", 0.1667, 1.0, 0.0701], ["C", 0.3333, 0.3333, 0.0701], ["C", 0.5, 0.6667, 0.0701], ["C", 0.5, 0.1667, 0.0701], ["C", 0.6667, 0.5, 0.0701], ["C", 0.8333, 0.8333, 0.0701], ["C", 0.6667, 1.0, 0.0701], ["C", 0.8333, 0.3333, 0.0701], ["C", 0.0, 0.6667, 0.0701], ["C", 0.0, 0.1667, 0.0701], ["Si", 0.1667, 0.5, 0.1123], ["Si", 0.3333, 0.8333, 0.1123], ["Si", 0.1667, 1.0, 0.1123], ["Si", 0.3333, 0.3333, 0.1123], ["Si", 0.5, 0.6667, 0.1123], ["Si", 0.5, 0.1667, 0.1123], ["Si", 0.6667, 0.5, 0.1123], ["Si", 0.8333, 0.8333, 0.1123], ["Si", 0.6667, 1.0, 0.1123], ["Si", 0.8333, 0.3333, 0.1123], ["Si", 0.0, 0.6667, 0.1123], ["Si", 0.0, 0.1667, 0.1123], ["C", 0.1667, 0.6667, 0.1263], ["C", 0.3333, 0.0, 0.1263], ["C", 0.1667, 0.1667, 0.1263], ["C", 0.3333, 0.5, 0.1263], ["C", 0.5, 0.8333, 0.1263], ["C", 0.5, 0.3333, 0.1263], ["C", 0.6667, 0.6667, 0.1263], ["C", 0.8333, 0.0, 0.1263], ["C", 0.6667, 0.1667, 0.1263], ["C", 0.8333, 0.5, 0.1263], ["C", 0.0, 0.8333, 0.1263], ["C", 0.0, 0.3333, 0.1263], ["Si", 0.1667, 0.6667, 0.1684], ["Si", 0.3333, 0.0, 0.1684], ["Si", 0.1667, 0.1667, 0.1684], ["Si", 0.3333, 0.5, 0.1684], ["Si", 0.5, 0.8333, 0.1684], ["Si", 0.5, 0.3333, 0.1684], ["Si", 0.6667, 0.6667, 0.1684], ["Si", 0.8333, 0.0, 0.1684], ["Si", 0.6667, 0.1667, 0.1684], ["Si", 0.8333, 0.5, 0.1684], ["Si", 0.0, 0.8333, 0.1684], ["Si", 0.0, 0.3333, 0.1684], ["C", 1.0, 0.5, 0.1823], ["C", 0.1667, 0.8333, 0.1823], ["C", 0.0, 0.0, 0.1823], ["C", 0.1667, 0.3333, 0.1823], ["C", 0.3333, 0.6667, 0.1823], ["C", 0.3333, 0.1667, 0.1823], ["C", 0.5, 0.5, 0.1823], ["C", 0.6667, 0.8333, 0.1823], ["C", 0.5, 1.0, 0.1823], ["C", 0.6667, 0.3333, 0.1823], ["C", 0.8333, 0.6667, 0.1823], ["C", 0.8333, 0.1667, 0.1823], ["Si", 1.0, 0.5, 0.2246], ["Si", 0.1667, 0.8333, 0.2246], ["Si", 0.0, 0.0, 0.2246], ["Si", 0.1667, 0.3333, 0.2246], ["Si", 0.3333, 0.6667, 0.2246], ["Si", 0.3333, 0.1667, 0.2246], ["Si", 0.5, 0.5, 0.2246], ["Si", 0.6667, 0.8333, 0.2246], ["Si", 0.5, 1.0, 0.2246], ["Si", 0.6667, 0.3333, 0.2246], ["Si", 0.8333, 0.6667, 0.2246], ["Si", 0.8333, 0.1667, 0.2246], ["C", 0.1667, 0.6667, 0.2386], ["C", 0.3333, 0.0, 0.2386], ["C", 0.1667, 0.1667, 0.2386], ["C", 0.3333, 0.5, 0.2386], ["C", 0.5, 0.8333, 0.2386], ["C", 0.5, 0.3333, 0.2386], ["C", 0.6667, 0.6667, 0.2386], ["C", 0.8333, 0.0, 0.2386], ["C", 0.6667, 0.1667, 0.2386], ["C", 0.8333, 0.5, 0.2386], ["C", 0.0, 0.8333, 0.2386], ["C", 0.0, 0.3333, 0.2386], ["H", 0.1667, 0.6667, 0.2625], ["H", 0.3333, 0.0, 0.2625], ["H", 0.1667, 0.1667, 0.2625], ["H", 0.3333, 0.5, 0.2625], ["H", 0.5, 0.8333, 0.2625], ["H", 0.5, 0.3333, 0.2625], ["H", 0.6667, 0.6667, 0.2625], ["H", 0.8333, 0.0, 0.2625], ["H", 0.6667, 0.1667, 0.2625], ["H", 0.8333, 0.5, 0.2625], ["H", 0.0, 0.8333, 0.2625], ["H", 0.0, 0.3333, 0.2625], ["O", 0.0139, 0.0597, 0.8662], ["Si", 0.3439, 0.1789, 0.9251], ["O", 0.2357, 0.4889, 0.9238], ["O", 0.5067, 0.8539, 0.744], ["Si", 0.7106, 0.6056, 0.9418], ["O", 0.6624, 0.3225, 0.9636], ["O", 0.555, 0.5242, 0.9611], ["Si", 0.9721, 0.727, 0.8416], ["O", 0.6332, 0.8278, 0.6472], ["O", 0.0282, 0.0281, 0.6476], ["O", 0.7005, 0.4938, 0.6956], ["O", 0.5298, 0.0684, 0.85], ["Hf", 0.4234, 0.9955, 0.7551], ["O", 0.1777, 0.6881, 0.9145], ["Si", 0.8346, 0.1732, 0.9275], ["N", 0.4313, 0.8539, 0.6875], ["O", 0.1852, 0.4927, 0.8057], ["Si", 0.0847, 0.0398, 0.8353], ["O", 0.6967, 0.4344, 0.7843], ["N", 0.0045, 0.5065, 0.6503], ["O", 0.1752, 0.5457, 0.8647], ["O", 0.1478, 0.2945, 0.9632], ["Si", 0.6299, 0.2885, 0.8061], ["Si", 0.6858, 0.0961, 0.84], ["O", 0.4279, 0.3798, 0.7902], ["O", 0.5068, 0.2683, 0.913], ["O", 0.8056, 0.1369, 0.8657], ["Si", 0.1105, 0.403, 0.7749], ["N", 0.6833, 0.3653, 0.6484], ["O", 0.7759, 0.9513, 0.7678], ["O", 0.289, 0.167, 0.7473], ["Si", 0.7873, 0.8945, 0.9427], ["N", 0.9715, 0.0097, 0.8059], ["O", 0.5093, 0.4458, 0.7417], ["O", 0.9951, 0.6427, 0.7009], ["Si", 0.6622, 0.5059, 0.6615], ["O", 0.654, 0.6688, 0.7784], ["O", 0.2973, 0.0083, 0.9163], ["O", 0.6689, 0.949, 0.8246], ["O", 0.1807, 0.1834, 0.6955], ["Hf", 0.3263, 0.9663, 0.8347], ["O", 0.2311, 0.3832, 0.7555], ["N", 0.9975, 0.2417, 0.9089], ["O", 0.5426, 0.6979, 0.6988], ["O", 0.8028, 0.6557, 0.6471], ["O", 0.2874, 0.8128, 0.8615], ["Si", 0.3961, 0.3367, 0.8289], ["Hf", 0.7013, 0.8367, 0.7272], ["O", 0.8217, 0.7321, 0.8368], ["Si", 0.9732, 0.1863, 0.872], ["O", 0.4658, 0.9845, 0.9634], ["Si", 0.9762, 0.7604, 0.7215], ["Si", 0.5986, 0.5013, 0.7734], ["O", 0.0639, 0.5057, 0.7585], ["O", 0.3254, 0.6819, 0.964], ["O", 0.5175, 0.5037, 0.6478], ["O", 0.0432, 0.5126, 0.9622], ["Si", 0.3507, 0.3363, 0.7559], ["O", 0.1824, 0.8277, 0.6478], ["Si", 0.1484, 0.0812, 0.724], ["Hf", 0.1633, 0.6671, 0.6733], ["N", 0.3656, 0.455, 0.8442], ["Si", 0.6648, 0.3323, 0.9277], ["O", 0.1137, 0.9228, 0.7139], ["Si", 0.1912, 0.5944, 0.9412], ["Hf", 0.7574, 0.8368, 0.81], ["O", 0.1713, 0.3156, 0.6467], ["Si", 0.9441, 0.0783, 0.7744], ["Si", 0.8165, 0.1466, 0.6847], ["O", 0.2547, 0.6026, 0.707], ["O", 0.839, 0.6634, 0.9662], ["O", 0.9747, 0.2412, 0.7789], ["O", 0.2577, 0.8001, 0.7395], ["O", 0.9938, 0.6375, 0.8145], ["O", 0.4284, 0.0684, 0.7132], ["O", 0.3145, 0.171, 0.6466], ["O", 0.2649, 0.1619, 0.8289], ["O", 0.2523, 0.2499, 0.9128], ["Si", 0.1579, 0.6752, 0.8784], ["O", 0.7359, 0.5019, 0.9195], ["O", 0.7638, 0.001, 0.9209], ["Si", 0.1588, 0.3167, 0.9274], ["O", 0.6582, 0.8381, 0.9669], ["O", 0.843, 0.1845, 0.9636], ["O", 0.6665, 0.1523, 0.6903], ["O", 0.1753, 0.8376, 0.9654], ["Si", 0.3657, 0.7574, 0.7207], ["Si", 0.2107, 0.4542, 0.8409], ["N", 0.1103, 0.9003, 0.8401], ["O", 0.0677, 0.2949, 0.8456], ["O", 0.9429, 0.9687, 0.9617], ["O", 0.8344, 0.1534, 0.6486], ["O", 0.7461, 0.2499, 0.9156], ["O", 0.4887, 0.0387, 0.6471], ["O", 0.8301, 0.7662, 0.7175], ["O", 0.7926, 0.002, 0.7008], ["O", 0.982, 0.7329, 0.7567], ["O", 0.5427, 0.324, 0.8321], ["Hf", 0.1098, 0.6873, 0.7786], ["O", 0.9987, 0.6569, 0.8718], ["Si", 0.4948, 0.7519, 0.6693], ["Si", 0.3159, 0.9758, 0.9513], ["Si", 0.1733, 0.1738, 0.6597], ["O", 0.7442, 0.2436, 0.8184], ["O", 0.7469, 0.7506, 0.9234], ["O", 0.9246, 0.3012, 0.6992], ["O", 0.2997, 0.8802, 0.7931], ["Hf", 0.8394, 0.421, 0.6824], ["N", 0.3272, 0.1387, 0.9622], ["Si", 0.4961, 0.0353, 0.6834], ["O", 0.3465, 0.659, 0.6474], ["O", 0.5174, 0.1538, 0.7849], ["O", 0.0198, 0.0721, 0.7437]]}, "definitions": "The barrier for holes is the channel's valence edge less the insulator's, and that for electrons is the insulator's conduction edge less the channel's. By our own rule, the glass's valence edge passes over one filled level for every 20 anions, which in oxides usually puts it 0.2 to 0.7 eV under the highest, and with nitrogen can put it further. Its conduction edge passes over up to as many empty levels that are spread over fewer than ten atoms.", "run_times": ["r²SCAN and HSE06 on the channel's crystal (8 atoms): 8 s on 16 vCPUs (Intel Xeon).", "melt, quench and vibrations of the glass with PET-MAD, 6 runs (116 atoms): 3,209 to 3,481 s each on 4 vCPUs (AMD EPYC).", "r²SCAN relaxation of the glass in the DFT code, 6 runs (116 atoms): 228 to 942 s each on 16 vCPUs (AMD EPYC, Intel Xeon).", "levels of the glass in the DFT code, once with HSE06 and twice with dielectric-dependent PBE0, 6 runs (116 atoms): 462 to 1,252 s each on 16 vCPUs (AMD EPYC, Intel Xeon).", "melt and quench of the insulator on the channel with PET-MAD, 10 runs (281 atoms): 629 to 1,725 s each on 16 vCPUs (AMD EPYC, Intel Xeon).", "r²SCAN relaxation of the stack in the DFT code, 10 runs (377 atoms): 152 to 531 s each on 16 vCPUs (AMD EPYC, Intel Xeon)."]}